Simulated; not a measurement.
{"series": "Ions by the loss of F from TaFX, in the gas", "what_changes": "the ligand X", "about": "These values are gathered from the members' own records, and the series may have further members that aren't given here. A pair of members is compared in the methods that have both. The methods disagree on it if two put it in opposite orders, each by more than any stated margin, and it's otherwise too close to tell if one is within that margin. Signs are counted likewise. A percentage is null where the mean size is within the margin. Agreement between methods doesn't show that they're right.", "quantities": [{"quantity": "the threshold at 0 K of dissociative attachment, with the electron on what is lost, in eV", "methods_and_checks": ["A threshold is the least energy that an electron has to bring for the parts at rest, with no barrier or resonance calculated, and a negative one means that the step gives out energy. Single points in PySCF, in a triple-zeta basis with diffuse functions (quadruple zeta for CCSD(T)), on ωB97X-D3(BJ) structures, with a shared spin–orbit shift and, unless the value is vertical, zero-point energy. A member may never have been made. Each ion has the lowest form that any start reached. Other isomers weren't searched for, and may lie lower. Thresholds of attachment aren't checked against measurements."], "members": [{"member": "e⁻ + TaHF → TaH + F⁻ (X = H)", "note": "The methods disagree on the spin of TaH: the quintet is lower in PBE0-D3(BJ) and r²SCAN-D4, by up to 0.21 eV. The relaxed TaH is taken as the triplet in every method. The spin–orbit shift, which is only rough for a transition metal's ions, is 0.32 eV for this value. Its own record has more doubts.", "ωB97M-V": 2.93, "PBE0-D3(BJ)": 3.26, "r²SCAN-D4": 3.23, "B2GP-PLYP-D3(BJ)": 2.99, "CCSD(T)": 2.95}, {"member": "e⁻ + TaF2 → TaF + F⁻ (X = F)", "note": "The methods disagree on the spin of TaF2: the doublet is lower in ωB97M-V, by up to 0.05 eV. The relaxed TaF2 is taken as the quartet in every method. In the reference determinant of CCSD(T), TaF is a mixture of spins (⟨S²⟩ is 2.16, against 2.00 for a pure triplet), which makes CCSD(T) and B2GP-PLYP-D3(BJ) less sure.", "ωB97M-V": 3.04, "PBE0-D3(BJ)": 3.43, "r²SCAN-D4": 3.68, "B2GP-PLYP-D3(BJ)": 3.25, "CCSD(T)": 3.11}, {"member": "e⁻ + TaFCl → TaCl + F⁻ (X = Cl)", "note": "The methods disagree on the spin of TaCl: the quintet is lower in PBE0-D3(BJ) and r²SCAN-D4, by up to 0.22 eV. The relaxed TaCl is taken as the triplet in every method. The spin–orbit shift, which is only rough for a transition metal's ions, is 0.40 eV for this value. Its own record has more doubts.", "ωB97M-V": 3.11, "PBE0-D3(BJ)": 3.5, "r²SCAN-D4": 3.7, "B2GP-PLYP-D3(BJ)": 3.31, "CCSD(T)": 3.23}, {"member": "e⁻ + TaF(NH2) → Ta(NH2) + F⁻ (X = NH2, amido)", "note": "The methods disagree on the spin of TaF(NH2): the quartet is lower in PBE0-D3(BJ), by up to 0.08 eV. The relaxed TaF(NH2) is taken as the doublet in every method. In the reference determinant of B2GP-PLYP-D3(BJ), TaF(NH2) is a mixture of spins (⟨S²⟩ is 1.31, against 0.75 for a pure doublet), which makes B2GP-PLYP-D3(BJ) less sure. Its own record has more doubts.", "ωB97M-V": 3.21, "PBE0-D3(BJ)": 3.22, "r²SCAN-D4": 3.36, "B2GP-PLYP-D3(BJ)": 3.18, "CCSD(T)": 3.18}, {"member": "e⁻ + TaF(OH) → Ta(OH) + F⁻ (X = OH, hydroxo)", "note": "The methods disagree on the spin of TaF(OH): the doublet is lower in ωB97M-V, by up to 0.16 eV. The relaxed TaF(OH) is taken as the quartet in every method. In the reference determinant of CCSD(T), Ta(OH) is a mixture of spins (⟨S²⟩ is 2.20, against 2.00 for a pure triplet), which makes CCSD(T) and B2GP-PLYP-D3(BJ) less sure.", "ωB97M-V": 3.2, "PBE0-D3(BJ)": 3.55, "r²SCAN-D4": 3.79, "B2GP-PLYP-D3(BJ)": 3.4, "CCSD(T)": 3.26}], "agreement": {"margin": 0.05, "all methods": {"on_each_member's_sign": {"agree": 5, "disagree": 0}, "on_each_pair's_order": {"agree": 4, "disagree": 2, "too_close_to_tell": 4}}, "PBE0-D3(BJ) against ωB97M-V": {"on_each_member's_sign": {"agree": 5, "disagree": 0}, "on_each_pair's_order": {"agree": 5, "disagree": 2, "too_close_to_tell": 3}, "mean_difference": 0.294, "mean_absolute_difference_as_percent_of_the_mean_size": 9.5, "mean_absolute_difference_in_changes_between_members_as_percent_of_their_mean_size": 113.9}, "r²SCAN-D4 against ωB97M-V": {"on_each_member's_sign": {"agree": 5, "disagree": 0}, "on_each_pair's_order": {"agree": 6, "disagree": 2, "too_close_to_tell": 2}, "mean_difference": 0.454, "mean_absolute_difference_as_percent_of_the_mean_size": 14.7, "mean_absolute_difference_in_changes_between_members_as_percent_of_their_mean_size": 176.4}, "B2GP-PLYP-D3(BJ) against ωB97M-V": {"on_each_member's_sign": {"agree": 5, "disagree": 0}, "on_each_pair's_order": {"agree": 7, "disagree": 2, "too_close_to_tell": 1}, "mean_difference": 0.128, "mean_absolute_difference_as_percent_of_the_mean_size": 4.5, "mean_absolute_difference_in_changes_between_members_as_percent_of_their_mean_size": 86.1}, "CCSD(T) against ωB97M-V": {"on_each_member's_sign": {"agree": 5, "disagree": 0}, "on_each_pair's_order": {"agree": 7, "disagree": 0, "too_close_to_tell": 3}, "mean_difference": 0.048, "mean_absolute_difference_as_percent_of_the_mean_size": 1.9, "mean_absolute_difference_in_changes_between_members_as_percent_of_their_mean_size": 48.6}}}, {"quantity": "the threshold at 0 K of dissociative ionisation, in eV", "methods_and_checks": ["A threshold is the least energy that an electron has to bring for the parts at rest, with no barrier or resonance calculated, and a negative one means that the step gives out energy. Single points in PySCF, in a triple-zeta basis with diffuse functions (quadruple zeta for CCSD(T)), on ωB97X-D3(BJ) structures, with a shared spin–orbit shift and, unless the value is vertical, zero-point energy. A member may never have been made. Each ion has the lowest form that any start reached. Other isomers weren't searched for, and may lie lower. The check that follows covers only the members that are marked as within it. On 16 measured thresholds of dissociative ionisation (of halomethanes, three hydrides and three carbonyls), ωB97M-V is off by a mean of 0.25 eV (2.1%), which passes the limit of 3% that was set beforehand, as do its trends."], "members": [{"member": "e⁻ + TaHF → TaH⁺ + F + 2 e⁻ (X = H)", "note": "The doublet of TaHF lies too close to its quartet to be sure of its spin.", "ωB97M-V": 13.59, "PBE0-D3(BJ)": 13.57, "r²SCAN-D4": 13.73, "B2GP-PLYP-D3(BJ)": 13.56, "CCSD(T)": 13.62}, {"member": "e⁻ + TaF2 → TaF⁺ + F + 2 e⁻ (X = F)", "note": "The methods disagree on the spin of TaF2: the doublet is lower in ωB97M-V, by up to 0.05 eV. The relaxed TaF2 is taken as the quartet in every method.", "ωB97M-V": 14.12, "PBE0-D3(BJ)": 14.1, "r²SCAN-D4": 14.29, "B2GP-PLYP-D3(BJ)": 14.18, "CCSD(T)": 14.17}, {"member": "e⁻ + TaFCl → TaCl⁺ + F + 2 e⁻ (X = Cl)", "note": "The doublet of TaFCl lies too close to its quartet to be sure of its spin.", "ωB97M-V": 14.06, "PBE0-D3(BJ)": 13.99, "r²SCAN-D4": 14.15, "B2GP-PLYP-D3(BJ)": 14.09, "CCSD(T)": 14.12}, {"member": "e⁻ + TaF(NH2) → Ta(NH2)⁺ + F + 2 e⁻ (X = NH2, amido)", "note": "The methods disagree on the spin of TaF(NH2): the quartet is lower in PBE0-D3(BJ), by up to 0.08 eV. The relaxed TaF(NH2) is taken as the doublet in every method. In the reference determinant of B2GP-PLYP-D3(BJ), TaF(NH2) is a mixture of spins (⟨S²⟩ is 1.31, against 0.75 for a pure doublet), which makes B2GP-PLYP-D3(BJ) less sure. Its own record has more doubts.", "ωB97M-V": 13.55, "PBE0-D3(BJ)": 13.2, "r²SCAN-D4": 13.43, "B2GP-PLYP-D3(BJ)": 13.42, "CCSD(T)": 13.52}, {"member": "e⁻ + TaF(OH) → Ta(OH)⁺ + F + 2 e⁻ (X = OH, hydroxo)", "note": "The methods disagree on the spin of TaF(OH): the doublet is lower in ωB97M-V, by up to 0.16 eV. The relaxed TaF(OH) is taken as the quartet in every method. The doublet of Ta(OH)⁺ lies too close to its quartet to be sure of its spin.", "ωB97M-V": 13.48, "PBE0-D3(BJ)": 13.43, "r²SCAN-D4": 13.63, "B2GP-PLYP-D3(BJ)": 13.53, "CCSD(T)": 13.56}], "agreement": {"margin": 0.05, "all methods": {"on_each_member's_sign": {"agree": 5, "disagree": 0}, "on_each_pair's_order": {"agree": 6, "disagree": 1, "too_close_to_tell": 3}}, "PBE0-D3(BJ) against ωB97M-V": {"on_each_member's_sign": {"agree": 5, "disagree": 0}, "on_each_pair's_order": {"agree": 8, "disagree": 1, "too_close_to_tell": 1}, "mean_difference": -0.102, "mean_absolute_difference_as_percent_of_the_mean_size": 0.7, "mean_absolute_difference_in_changes_between_members_as_percent_of_their_mean_size": 39.7}, "r²SCAN-D4 against ωB97M-V": {"on_each_member's_sign": {"agree": 5, "disagree": 0}, "on_each_pair's_order": {"agree": 8, "disagree": 1, "too_close_to_tell": 1}, "mean_difference": 0.086, "mean_absolute_difference_as_percent_of_the_mean_size": 1.0, "mean_absolute_difference_in_changes_between_members_as_percent_of_their_mean_size": 35.8}, "B2GP-PLYP-D3(BJ) against ωB97M-V": {"on_each_member's_sign": {"agree": 5, "disagree": 0}, "on_each_pair's_order": {"agree": 7, "disagree": 1, "too_close_to_tell": 2}, "mean_difference": -0.004, "mean_absolute_difference_as_percent_of_the_mean_size": 0.4, "mean_absolute_difference_in_changes_between_members_as_percent_of_their_mean_size": 25.7}, "CCSD(T) against ωB97M-V": {"on_each_member's_sign": {"agree": 5, "disagree": 0}, "on_each_pair's_order": {"agree": 7, "disagree": 0, "too_close_to_tell": 3}, "mean_difference": 0.038, "mean_absolute_difference_as_percent_of_the_mean_size": 0.4, "mean_absolute_difference_in_changes_between_members_as_percent_of_their_mean_size": 14.0}}}, {"quantity": "the threshold at 0 K of dissociative attachment, with the electron on what remains, in eV", "methods_and_checks": ["A threshold is the least energy that an electron has to bring for the parts at rest, with no barrier or resonance calculated, and a negative one means that the step gives out energy. Single points in PySCF, in a triple-zeta basis with diffuse functions (quadruple zeta for CCSD(T)), on ωB97X-D3(BJ) structures, with a shared spin–orbit shift and, unless the value is vertical, zero-point energy. A member may never have been made. Each ion has the lowest form that any start reached. Other isomers weren't searched for, and may lie lower. Thresholds of attachment aren't checked against measurements."], "members": [{"member": "e⁻ + TaHF → TaH⁻ + F (X = H)", "note": "The doublet of TaHF lies too close to its quartet to be sure of its spin.", "ωB97M-V": 5.56, "PBE0-D3(BJ)": 5.59, "r²SCAN-D4": 5.75, "B2GP-PLYP-D3(BJ)": 5.69, "CCSD(T)": 5.5}, {"member": "e⁻ + TaF2 → TaF⁻ + F (X = F)", "note": "The methods disagree on the spin of TaF2: the doublet is lower in ωB97M-V, by up to 0.05 eV. The relaxed TaF2 is taken as the quartet in every method.", "ωB97M-V": 5.83, "PBE0-D3(BJ)": 5.95, "r²SCAN-D4": 6.18, "B2GP-PLYP-D3(BJ)": 6.06, "CCSD(T)": 5.88}, {"member": "e⁻ + TaFCl → TaCl⁻ + F (X = Cl)", "note": "The spin–orbit shift, which is only rough for a transition metal's ions, is 0.36 eV for this value. The doublet of TaFCl lies too close to its quartet to be sure of its spin.", "ωB97M-V": 5.32, "PBE0-D3(BJ)": 5.49, "r²SCAN-D4": 5.72, "B2GP-PLYP-D3(BJ)": 5.51, "CCSD(T)": 5.42}, {"member": "e⁻ + TaF(NH2) → Ta(NH2)⁻ + F (X = NH2, amido)", "note": "The methods disagree on the spin of TaF(NH2): the quartet is lower in PBE0-D3(BJ), by up to 0.08 eV. The relaxed TaF(NH2) is taken as the doublet in every method. In the reference determinant of B2GP-PLYP-D3(BJ), TaF(NH2) is a mixture of spins (⟨S²⟩ is 1.31, against 0.75 for a pure doublet), which makes B2GP-PLYP-D3(BJ) less sure.", "ωB97M-V": 6.38, "PBE0-D3(BJ)": 6.15, "r²SCAN-D4": 6.43, "B2GP-PLYP-D3(BJ)": 6.41, "CCSD(T)": 6.23}, {"member": "e⁻ + TaF(OH) → Ta(OH)⁻ + F (X = OH, hydroxo)", "note": "The methods disagree on the spin of TaF(OH): the doublet is lower in ωB97M-V, by up to 0.16 eV. The relaxed TaF(OH) is taken as the quartet in every method.", "ωB97M-V": 6.1, "PBE0-D3(BJ)": 6.18, "r²SCAN-D4": 6.38, "B2GP-PLYP-D3(BJ)": 6.31, "CCSD(T)": 6.12}], "agreement": {"margin": 0.05, "all methods": {"on_each_member's_sign": {"agree": 5, "disagree": 0}, "on_each_pair's_order": {"agree": 8, "disagree": 0, "too_close_to_tell": 2}}, "PBE0-D3(BJ) against ωB97M-V": {"on_each_member's_sign": {"agree": 5, "disagree": 0}, "on_each_pair's_order": {"agree": 9, "disagree": 0, "too_close_to_tell": 1}, "mean_difference": 0.034, "mean_absolute_difference_as_percent_of_the_mean_size": 2.2, "mean_absolute_difference_in_changes_between_members_as_percent_of_their_mean_size": 33.5}, "r²SCAN-D4 against ωB97M-V": {"on_each_member's_sign": {"agree": 5, "disagree": 0}, "on_each_pair's_order": {"agree": 8, "disagree": 0, "too_close_to_tell": 2}, "mean_difference": 0.254, "mean_absolute_difference_as_percent_of_the_mean_size": 4.4, "mean_absolute_difference_in_changes_between_members_as_percent_of_their_mean_size": 32.3}, "B2GP-PLYP-D3(BJ) against ωB97M-V": {"on_each_member's_sign": {"agree": 5, "disagree": 0}, "on_each_pair's_order": {"agree": 10, "disagree": 0}, "mean_difference": 0.158, "mean_absolute_difference_as_percent_of_the_mean_size": 2.7, "mean_absolute_difference_in_changes_between_members_as_percent_of_their_mean_size": 18.0}, "CCSD(T) against ωB97M-V": {"on_each_member's_sign": {"agree": 5, "disagree": 0}, "on_each_pair's_order": {"agree": 10, "disagree": 0}, "mean_difference": -0.008, "mean_absolute_difference_as_percent_of_the_mean_size": 1.3, "mean_absolute_difference_in_changes_between_members_as_percent_of_their_mean_size": 22.9}}}]}